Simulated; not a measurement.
{"title": "PH₃ forming from PH₂ and a neighbouring PH, on bare InP(110) (after 3 HBr)", "sort": "an anion's removal by a neighbour's proton", "process": "chemical etching, by neutral molecules or atoms in a vacuum, with no ions, light or solvent", "equation": "*PH₂ + *PH → *P + PH₃(g)", "notation": "A star marks an atom that is bound to the rest of the solid, a dot a dangling bond, and (g) one molecule or atom in the gas.", "surface": "bare InP(110). The surface had already been through *In + *P + HBr(g) → *In–Br + *P–H. Then came *In + *PH + HBr(g) → *In–Br + *PH–H. Then came *In + *P + HBr(g) → *In–Br + *P–H. Each earlier step gave the lowest such product that a search found, whatever its barrier. Their halogens were then tried in other places nearby, which gave the lower form from which the energies count. Paths were sought from the form before that move.", "series": [{"series": "An anion takes a neighbour's proton and leaves (the earlier steps: 3 × HBr)", "what_changes": "the surface and its site", "here": "bare InP(110); PH₂"}], "method": {"slab": "The slab was cut from the bulk crystal, with 5 atomic layers and a bare, relaxed back. The lowest 2 are held. For this record DFT relaxed all but the 24 held atoms of the slab's 66 (In₃₀P₃₀H₃Br₃), in a periodic cell of 12.49 by 11.77 Å at 90° (1.47 nm²) that is 25 Å high.", "dft": "Plane-wave PAW DFT, with a cutoff of 510 eV (around which the plane waves fade out), a 2×2 mesh of k-points shifted from Γ by 0.5 and 0.5 of a step, Gaussian smearing of 0.01 eV and a dipole correction. Each gas is one molecule in a box, at the same cutoff. Structures were converged on r²SCAN+rVV10's own forces, to 0.03 eV/Å unless a doubt says otherwise, by our optimiser, in which a learned potential only chooses the next point. Each energy is then a single point with a search for lower electronic states, magnetic ones included. The values in HSE06-D3(BJ), rev-vdW-DF2, RPBE and ωB97M-V are such single points on r²SCAN+rVV10's structures, and not those methods' own minima or saddles. RPBE has no dispersion term, so can put a state that dispersion binds, as it does a large adsorbed molecule, far too high.", "search": "Paths were searched with the potential PET-MAD (PET-MAD-S 1.6, learned from r²SCAN without spin), with D3(BJ) added. From 1 choice of reacting atoms it relaxed 97 poses with the bonds half made, tried to climb from 3 of them to saddles, and drove the bonds from 10 other starts, and found 10 paths, repeats included. 4 of the lowest paths were then tried in DFT. The record gives the lowest, preferring those without side reactions. Each saddle has a negative curvature in DFT, and was followed down on both sides. A lower path, or another reaction altogether, may exist. Beside those counts, a second search from 22 new starts, with another learned potential, offered DFT one further path. The lowest product was also sought by a second search, from new starts.", "zero_point_terms": "They are harmonic, from the vibrations of 16 atoms at and around the reacting bonds, with all the others held."}, "known_errors": ["This sort of step hasn't been checked against measurements. Where 17 saddles from the same search were set against experiments, mostly for small molecules on silicon and metals, r²SCAN+rVV10's energy from the gas was off by 0.38 eV on average (70% of their mean size), and too low in 16.", "In a random 44 steps with a whole barrier, a harder search from another seed moved that by a mean 0.04 eV (3%), and lowered no highest saddle by over 0.05 eV, but in two it found only a barrier 0.3 or 0.5 eV (5 or 48%) higher. Of eight with a partial or stray path, it lowered one by 1.05 eV (75% of those barriers' mean). Of 11 with no barrier, it gave a saddle in one. ", "Energies are electronic ones, extrapolated to no smearing, with no zero-point, thermal or entropy terms and no spin–orbit coupling. They hold for this slab and coverage, and the slab's size wasn't varied for this case.", "A surface that earlier steps prepared may not be in its lowest form. "], "doubts": ["Some of these results are doubtful; see the notes after them."], "reacting_bonds": {"mechanism_searched": "A proton moves from PH to PH₂, which leaves as PH₃.", "site_and_mechanism": "directly", "bonds_to_form": ["P55–H66"], "bonds_to_break": ["P56–H66"], "bonds_free_to_break_or_stay": ["P55–In49", "P55–In51"]}, "outcome": "One saddle was found on the path. The step's largest rise is from the surface before the step to the products apart.", "values": [{"quantity": "barrier, for a later part of the step", "definition": "The energy of the saddle less that of the surface before the step. The path itself starts 0.38 eV above the latter, and no barrier between those two was calculated.", "eV": {"r²SCAN+rVV10": 0.9, "HSE06-D3(BJ)": 0.96, "rev-vdW-DF2": 0.83, "RPBE": 0.88, "ωB97M-V": 1.26}, "agreement": "The slab's 4 methods with dispersion span 0.43 eV, or 48% of r²SCAN+rVV10's value.", "zero_point_term_to_add_eV": {"r²SCAN+rVV10": -0.1}}, {"quantity": "reverse barrier, for a part of the step", "definition": "The energy of the saddle less that of the path's end.", "eV": {"r²SCAN+rVV10": 0.27, "HSE06-D3(BJ)": 0.28, "rev-vdW-DF2": 0.26, "RPBE": 0.26, "ωB97M-V": 0.52}, "agreement": "The slab's 4 methods with dispersion span 0.26 eV, or 96% of r²SCAN+rVV10's value.", "zero_point_term_to_add_eV": {"r²SCAN+rVV10": -0.11}}, {"quantity": "largest rise", "definition": "Each method's own largest rise from one state to a later one, between the reactants and the products, among the states that it calculated. In r²SCAN+rVV10 it's from the surface before the step to the products apart. In r²SCAN+rVV10 its surface after the step lies 0.74 eV above the lowest product found, so a better way to the gas may need up to that much less.", "eV": {"r²SCAN+rVV10": 1.76, "HSE06-D3(BJ)": 1.94, "rev-vdW-DF2": 1.51, "RPBE": 1.1, "ωB97M-V": 1.87}, "agreement": "The slab's 4 methods with dispersion span 0.43 eV, or 24% of r²SCAN+rVV10's value.", "zero_point_term_to_add_eV": {"r²SCAN+rVV10": -0.05}}, {"quantity": "reaction energy", "definition": "The energy of the products apart less that of the surface before the step. It's negative where the step releases energy. The surface after was relaxed from this path's end, and may not be in its lowest form.", "eV": {"r²SCAN+rVV10": 1.76, "HSE06-D3(BJ)": 1.94, "rev-vdW-DF2": 1.51, "RPBE": 1.1, "ωB97M-V": 1.87}, "agreement": "The slab's 4 methods with dispersion agree on the sign, and span 0.43 eV, or 24% of r²SCAN+rVV10's value. RPBE, without dispersion, has the same sign as r²SCAN+rVV10.", "zero_point_term_to_add_eV": {"r²SCAN+rVV10": -0.05}}, {"quantity": "reaction energy to the lowest product found", "definition": "The same equation's energy, to the lowest product of a separate search over sites and conformers, which a learned potential proposed and DFT relaxed. No path to that product was calculated. This case's series take this value. Its route or site: directly. In it In49 is bonded to Br65, P59, P43 and Br63; In51 is bonded to Br61, P57, P45 and Br63; P56 is bonded to In52, In50 and In39. The lowest product also has In40–Br63, In49–Br63 and In49–Br65 formed, and In40–Br61, In49–Br61 and In52–Br65 parted, which its energy includes.", "eV": {"r²SCAN+rVV10": 1.02, "HSE06-D3(BJ)": 1.16, "rev-vdW-DF2": 0.88, "RPBE": 0.44, "ωB97M-V": 1.05}, "agreement": "The slab's 4 methods with dispersion agree on the sign, and span 0.28 eV, or 27% of r²SCAN+rVV10's value. RPBE, without dispersion, has the same sign as r²SCAN+rVV10."}, {"quantity": "reaction energy before anything leaves", "definition": "The energy of the path's end less that of the surface before the step.", "eV": {"r²SCAN+rVV10": 0.64, "HSE06-D3(BJ)": 0.67, "rev-vdW-DF2": 0.57, "RPBE": 0.63, "ωB97M-V": 0.74}, "agreement": "The slab's 4 methods with dispersion agree on the sign, and span 0.17 eV, or 27% of r²SCAN+rVV10's value. RPBE, without dispersion, has the same sign as r²SCAN+rVV10.", "zero_point_term_to_add_eV": {"r²SCAN+rVV10": 0.02}}, {"quantity": "desorption energy of what leaves", "definition": "The energy of the products apart less that of the path's end. It includes the surface's relaxation afterwards, and no barrier to it was searched for. In r²SCAN+rVV10 its surface after the step lies 0.74 eV above the lowest product found, so a better way to the gas may need up to that much less.", "eV": {"r²SCAN+rVV10": 1.12, "HSE06-D3(BJ)": 1.26, "rev-vdW-DF2": 0.94, "RPBE": 0.47, "ωB97M-V": 1.13}, "agreement": "The slab's 4 methods with dispersion agree on the sign, and span 0.32 eV, or 29% of r²SCAN+rVV10's value. RPBE, without dispersion, has the same sign as r²SCAN+rVV10.", "zero_point_term_to_add_eV": {"r²SCAN+rVV10": -0.07}}], "states": {"about": "All of these are r²SCAN+rVV10's, unless a key names another method. An atom's number is its place in the cell, and a bonded neighbour is any atom within about 1.3 times the sum of the covalent radii, which at a saddle can be a mere contact. Energies count from the surface before the step, with any arriving gas far away. An imaginary wavenumber is from DFT's curvature along a direction that the optimiser's model gave, so its size is a lower limit. Stiff vibrations are the harmonic ones above 1300 cm⁻¹, of the atoms around the reacting bonds alone. A slab's gap and edges are those of the whole thin slab at its k-points, surface states and underside included, so they aren't the material's own. Those points omit Γ, so they can overstate even the slab's gap, and serve only to compare states. Where a molecule has no bound empty level, its LUMO is a state of its box. The dipole is the whole cell's, and is positive where its positive end is on top.", "in_order": [{"state": "the surface before the step", "is": "a minimum", "energy_eV": 0.0, "lengths_Å": {"P55–H66": 3.45, "P56–H66": 1.41, "P55–In49": 2.51, "P55–In51": 5.17}, "stiff_vibrations_per_cm": [2343, 2385, 2418], "bonded_neighbours_Å": {"In49": "P55 2.51, P59 2.52, P43 2.56, Br61 2.93", "In51": "P57 2.48, P45 2.53, Br63 2.51, Br61 2.88", "P55": "H62 1.42, H64 1.43, In49 2.51", "P56": "H66 1.41, In50 2.53, In39 2.56, In52 2.61", "H66": "P56 1.41"}, "bader_charges_e": {"In49": 0.94, "In51": 1.1, "P55": 0.79, "P56": -0.14, "H66": -0.46}, "gap_eV": {"r²SCAN+rVV10": 1.96, "HSE06-D3(BJ)": 2.36}, "band_edges_from_the_vacuum_eV": {"r²SCAN+rVV10": {"highest_filled": -6.35, "lowest_empty": -4.39}, "HSE06-D3(BJ)": {"highest_filled": -6.6, "lowest_empty": -4.24}}, "dipole_e_Å": -0.56}, {"state": "the path's start", "is": "a minimum", "energy_eV": 0.38, "lengths_Å": {"P55–H66": 2.82, "P56–H66": 1.42, "P55–In49": 2.51, "P55–In51": 4.91}, "other_bonds_since_the_reactants": "In40–Br63, In49–Br63 and In53–Br61 formed, and In40–Br61, In49–Br61 and In51–Br61 parted"}, {"state": "the saddle", "is": "a saddle", "energy_eV": 0.9, "lengths_Å": {"P55–H66": 1.72, "P56–H66": 1.76, "P55–In49": 2.58, "P55–In51": 5.15}, "angles_deg": {"P56–H66–P55": 166, "In49–P55–H66": 115, "In51–P55–H66": 73}, "imaginary_wavenumber_per_cm": 768, "stiff_vibrations_per_cm": [2422, 2456], "bonded_neighbours_Å": {"In49": "P59 2.47, P43 2.53, P55 2.58, Br63 2.96", "In51": "P57 2.40, P45 2.45, Br63 2.85", "P55": "H62 1.41, H64 1.41, H66 1.72, In49 2.58", "P56": "H66 1.76, In50 2.50, In39 2.53, In52 2.60", "H66": "P55 1.72, P56 1.76"}, "bader_charges_e": {"In49": 0.97, "In51": 0.9, "P55": 0.89, "P56": -0.78, "H66": 0.08}, "gap_eV": {"r²SCAN+rVV10": 1.85, "HSE06-D3(BJ)": 2.26}, "dipole_e_Å": -0.38, "other_bonds_since_the_reactants": "In40–Br63, In49–Br63 and In53–Br61 formed, and In40–Br61, In49–Br61 and In51–Br61 parted"}, {"state": "the path's end", "is": "a minimum", "energy_eV": 0.64, "lengths_Å": {"P55–H66": 1.41, "P56–H66": 2.82, "P55–In49": 2.68, "P55–In51": 5.7}, "stiff_vibrations_per_cm": [2405, 2447, 2463], "bonded_neighbours_Å": {"In49": "P59 2.45, P43 2.48, P55 2.68, Br63 2.88", "In51": "P57 2.40, P45 2.45, Br63 2.89", "P55": "H62 1.41, H64 1.41, H66 1.41, In49 2.68", "P56": "In50 2.49, In39 2.51, In52 2.56", "H66": "P55 1.41"}, "bader_charges_e": {"In49": 0.97, "In51": 0.89, "P55": 1.59, "P56": -0.85, "H66": -0.46}, "gap_eV": {"r²SCAN+rVV10": 1.82, "HSE06-D3(BJ)": 2.24}, "dipole_e_Å": -0.22, "other_bonds_since_the_reactants": "In40–Br63, In49–Br63 and In53–Br61 formed, and In40–Br61, In49–Br61 and In51–Br61 parted"}, {"state": "the surface after the step", "is": "a minimum", "bonded_neighbours_Å": {"In49": "P59 2.41, P43 2.45, Br63 2.86", "In51": "P57 2.41, P45 2.45, Br63 2.90", "P56": "In50 2.49, In39 2.50, In52 2.56"}, "bader_charges_e": {"In49": 0.91, "In51": 0.9, "P56": -0.8}, "gap_eV": {"r²SCAN+rVV10": 1.7, "HSE06-D3(BJ)": 2.14}, "band_edges_from_the_vacuum_eV": {"r²SCAN+rVV10": {"highest_filled": -6.29, "lowest_empty": -4.59}, "HSE06-D3(BJ)": {"highest_filled": -6.56, "lowest_empty": -4.42}}, "dipole_e_Å": -0.69, "other_bonds_since_the_reactants": "In40–Br63, In49–Br63 and In53–Br61 formed, and In40–Br61, In49–Br61 and In51–Br61 parted"}, {"state": "the leaving gas", "is": "a molecule of PH₃", "lengths_Å": {"P55–H66": 1.42}, "stiff_vibrations_per_cm": [2397, 2403, 2404], "bonded_neighbours_Å": {"P55": "H66 1.42, H62 1.42, H64 1.42", "H66": "P55 1.42"}, "bader_charges_e": {"P55": 1.52, "H66": -0.51}, "homo_lumo_gap_eV": {"r²SCAN+rVV10": 6.77, "HSE06-D3(BJ)": 6.92}}]}, "structures": {"about": "Positions in Å of the reacting groups and the atoms that hold them, with the vacuum along +z. The minima and saddles are r²SCAN+rVV10's. The slab is periodic in its plane, so two bonded atoms may be printed a cell apart.", "the path's start": "In39 6.15 -2.90 12.46; P43 4.09 -1.43 12.51; P45 8.33 -1.55 12.44; In49 3.76 -0.12 14.71; In50 3.97 -5.59 14.12; In51 8.81 0.21 14.08; In52 8.52 -5.85 14.55; P55 4.89 -1.38 16.57; P56 6.26 -4.55 14.41; P57 10.50 1.75 14.86; P59 2.10 1.73 14.82; H62 3.79 -2.28 16.68; Br63 6.34 1.47 14.45; H64 4.39 -0.51 17.58; H66 6.12 -3.69 15.53", "the saddle": "In39 6.17 -2.98 12.52; P43 4.11 -1.48 12.43; P45 8.32 -1.57 12.41; In49 3.74 -0.09 14.51; In50 4.09 -5.52 14.13; In51 8.86 0.18 14.04; In52 8.40 -5.74 14.57; P55 4.64 -1.72 16.28; P56 6.22 -4.33 14.66; P57 10.49 1.74 14.86; P59 2.10 1.73 14.83; H62 3.57 -2.09 17.13; Br63 6.30 1.38 14.46; H64 5.43 -0.99 17.20; H66 5.53 -3.06 15.67", "the path's end": "In39 6.22 -3.04 12.59; P43 4.15 -1.53 12.40; P45 8.33 -1.57 12.40; In49 3.72 0.00 14.30; In50 4.19 -5.47 14.17; In51 8.86 0.16 14.04; In52 8.31 -5.72 14.54; P55 4.00 -1.41 16.55; P56 6.25 -4.23 14.80; P57 10.47 1.76 14.85; P59 2.07 1.74 14.81; H62 2.75 -1.78 17.09; Br63 6.26 1.34 14.48; H64 4.59 -0.71 17.62; H66 4.74 -2.61 16.55"}, "notes_on_the_results": {"doubts": ["The search met a form of the surface 0.32 eV below the one that it began from, and energies count from the lower. A state that doesn't share that form may be too high by about as much.", "By the surface after the step, In40–Br61 parted too. The equation doesn't show that, and the energies include it.", "By the path's start Br61 and Br63 have already moved by over 1 Å, with In40–Br63, In49–Br63 and In53–Br61 formed, and In40–Br61, In49–Br61 and In51–Br61 parted. No saddle was located for that, and one may lie higher."]}, "run_times": ["search for the lowest product with the learned potential PET-MAD and D3(BJ), 4 runs (62 to 66 atoms): 68 to 244 s each on 16 vCPUs (AMD EPYC, Intel Xeon).", "r²SCAN+rVV10 relaxation, with the learned potential PET-MAD choosing the steps, 18 runs (60 to 66 atoms): 28 to 218 s each on 16 vCPUs (AMD EPYC, Intel Xeon).", "r²SCAN+rVV10 single point, with a search for lower electronic states, 22 runs (60 to 66 atoms): 65 to 1,007 s each on 16 vCPUs (AMD EPYC, AMD EPYC 9755, Intel Xeon).", "r²SCAN+rVV10 relaxation of a molecule in the DFT code, with the learned potential PET-MAD choosing the steps, 3 runs (2 to 4 atoms): 11 to 40 s each on 8 vCPUs (AMD EPYC, Intel Xeon).", "r²SCAN+rVV10 single point of a molecule in the DFT code, with a search for lower electronic states, 3 runs (2 to 4 atoms): 13 to 23 s each on 8 vCPUs (AMD EPYC, AMD EPYC 9755, Intel Xeon).", "relaxations with the learned potential PET-MAD and D3(BJ), 3 runs (62 to 66 atoms): 88 to 237 s each on 8 vCPUs (Intel Xeon).", "search for the step's paths with the learned potential PET-MAD and D3(BJ) (66 atoms): 556 s on 16 vCPUs (Intel Xeon).", "starts for a second search with the learned potential PET-MAD and D3(BJ) (66 atoms): 76 s on 8 vCPUs (Intel Xeon).", "searches for saddles and their ends with a learned potential, and not DFT (66 atoms): 44 s on one shared H100.", "single points on a second search's paths with the learned potential PET-MAD and D3(BJ) (66 atoms): 34 s on 4 vCPUs (AMD EPYC).", "r²SCAN+rVV10 search for saddles and their ends in the DFT code, with the learned potential PET-MAD choosing the steps (66 atoms): 1,449 s on 16 vCPUs (AMD EPYC).", "first guesses at the step's saddles with the learned potential PET-MAD and D3(BJ) (66 atoms): 120 s on 16 vCPUs (Intel Xeon).", "relaxations with a learned potential, and not DFT (62 atoms): 4 s on one shared H100.", "checks of the proposed structures with the learned potential PET-MAD and D3(BJ) (66 atoms): 28 s on 8 vCPUs (Intel Xeon).", "rev-vdW-DF2 single point, with a search for lower electronic states, 2 runs (62 to 66 atoms): 84 to 113 s each on 16 vCPUs (AMD EPYC, Intel Xeon).", "RPBE single point, with a search for lower electronic states, 2 runs (62 to 66 atoms): 72 to 109 s each on 16 vCPUs (Intel Xeon).", "HSE06-D3(BJ) single point, with a search for lower electronic states, 2 runs (62 to 66 atoms): 449 to 490 s each on 16 vCPUs (AMD EPYC).", "ωB97M-V single point, with a search for lower electronic states, 2 runs (62 to 66 atoms): 2,026 to 2,092 s each on 16 vCPUs (AMD EPYC).", "rev-vdW-DF2 single point of a molecule in the DFT code, with a search for lower electronic states (4 atoms): 12 s on 8 vCPUs (AMD EPYC).", "RPBE single point of a molecule in the DFT code, with a search for lower electronic states (4 atoms): 9 s on 8 vCPUs (AMD EPYC).", "HSE06-D3(BJ) single point of a molecule in the DFT code, with a search for lower electronic states (4 atoms): 16 s on 8 vCPUs (AMD EPYC).", "ωB97M-V single point of a molecule in the DFT code, with a search for lower electronic states (4 atoms): 38 s on 8 vCPUs (AMD EPYC).", "rev-vdW-DF2 single points on 3 structures in the DFT code, with a search for lower electronic states (66 atoms): 156 s on 16 vCPUs (AMD EPYC).", "RPBE single points on 3 structures in the DFT code, with a search for lower electronic states (66 atoms): 146 s on 16 vCPUs (AMD EPYC).", "HSE06-D3(BJ) single points on 3 structures in the DFT code, with a search for lower electronic states (66 atoms): 1,389 s on 16 vCPUs (AMD EPYC).", "ωB97M-V single points on 3 structures in the DFT code, with a search for lower electronic states (66 atoms): 5,284 s on 16 vCPUs (AMD EPYC).", "r²SCAN+rVV10 force constants by finite differences in the DFT code, 4 runs (62 to 66 atoms): 1,011 to 2,017 s each on 16 vCPUs (AMD EPYC, Intel Xeon).", "r²SCAN+rVV10 force constants by finite differences in the DFT code (4 atoms): 43 s on 8 vCPUs (AMD EPYC)."]}